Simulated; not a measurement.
{"formula": "Sc2V3O8", "space_group": "P-1", "property": "effective masses", "method": {"name": "r²SCAN+U without spin–orbit coupling or phonons, as the bare bands' conductivity masses, averaged over each edge's carriers at 300 K", "program": "The DFT code and BoltzTraP2 26.3.1"}, "notes": ["A carrier's mass is the harmonic mean over directions.", "The distance to the next band is the least at one k-point, among the states within 0.1 eV of the edge.", "The moments are held in their order, which a real crystal may have lost at 300 K. Another order, even of nearly the same energy, can halve or double a heavy mass.", "Values are capped at 50 mₑ. A heavier mass is only rough, and the interpolation's noise can make it far too light.", "These masses can depend strongly on the U, and with the same U two codes differed by a quarter in one of our tests. Real carriers in such a crystal may hop as small polarons, which are left out.", "The remaining notes are on the crystal's structure and ground state.", "In our tests on oxides, the gap in r²SCAN with a U missed measured ones by 0.5 eV on average, and was about as often too wide as too narrow.", "r²SCAN+U can choose the wrong magnetic order, or give one to a crystal that really has none.", "With a U, an order of the d orbitals can distort a crystal far more than it really does."], "caution": "Some of these results are doubtful; see the notes after them.", "values": {"electron_mass_mₑ": 19, "electron_masses_by_direction_mₑ": {"at 4° from c": 10, "at 43° from a": 28, "at 38° from the normal to the bc plane": 46}, "electron_density_of_states_mass_mₑ": 14, "effective_density_of_conduction_states_at_300_K_per_cm3": 1.4e+21, "distance_to_the_next_conduction_band_of_its_spin_eV": 0.09, "hole_mass_mₑ": 9.2, "hole_masses_by_direction_mₑ": {"at 40° from b": 4.4, "at 6° from the normal to the ab plane": 12, "at 40° from a": "over 50"}, "hole_density_of_states_mass_mₑ": 8.3, "effective_density_of_valence_states_at_300_K_per_cm3": 6e+20, "distance_to_the_next_valence_band_of_its_spin_eV": 0.08}, "structure": {"cell": {"a": 4.981, "b": 5.753, "c": 6.01, "alpha": 118.35, "beta": 107.87, "gamma": 90.23}, "sites": [["Sc", "2i", 0.1648, 0.7305, 0.4632], ["V", "1a", 0, 0, 0], ["V", "2i", 0.4979, 0.7361, 0.0088], ["O", "2i", 0.0917, 0.1135, 0.7626], ["O", "2i", 0.0919, 0.6477, 0.7621], ["O", "2i", 0.4139, 0.6191, 0.2195], ["O", "2i", 0.4313, 0.1157, 0.2154]], "relaxed_in": "r²SCAN+U (U = 1 eV on V)", "starting_structure": "a calculated one from the Alexandria database"}, "ground_state": {"method": "r²SCAN+U", "program": "dft", "energy_above_hull_meV_per_atom": 9, "magnetic_order": "antiferromagnetic", "kind_of_order_is_decided_in_this_method": false}, "notes_on_the_results": {"notes": ["Holes: 4.40 mₑ at 40° from b, 11.7 at 6° from the normal to the ab plane and 80 at 40° from a, with a harmonic mean of 9.23. Their density-of-states mass, with all bands and valleys, is 8.33 mₑ. At the edge's own wavevector, the next band of its spin lies 0.19 eV lower. Among the states within 0.1 eV of the edge, that vertical distance falls to about 0.08 eV.", "HSE06 puts a band edge in another valley, so the masses may differ from these.", "The gap of these bands, 1.06 eV, is well under HSE06's, 1.98, but HSE06 can overstate the gaps of such compounds, so either may be the nearer.", "The magnetic cell is twice as large as the crystal's primitive cell. That folds the bands, so the next band can be the same one, brought from another wavevector.", "The remaining notes are on the crystal's structure and ground state.", "The crystal's relaxation began in space group C2/m with 13 atoms in the primitive cell, and didn't keep that symmetry.", "The magnetic order is undecided, since an order in a larger cell might lie lower by a rougher run, and the search that included it couldn't be completed.", "Against the structure on which the magnetic orders were first compared, the lowest one's relaxation shifts atoms by up to 0.06 Å."], "on_the_method": {"known_error": "We have no test on magnets or on bands as narrow as its electrons' and holes', whose masses depend strongly on the functional and the U, and whose real carriers often hop as small polarons."}}, "run_times": {"this_property": ["r²SCAN+U single point with band energies, 4 runs (26 atoms, 144 k-points, spin-polarised): from 2.0 min (bands at 106 k-points) to 5.5 min (bands at 320 k-points) on 16 vCPUs, summing to 13 min.", "BoltzTraP2, band interpolation and Boltzmann transport (26 atoms, 16 bands, 364 irreducible k-points): 7 s on 4 vCPUs (Intel Xeon).", "Together these used 3.6 vCPU-hours."]}}